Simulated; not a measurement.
{"series": "On bare CuO(111), one Cu atom takes one acnac after another", "what_changes": "their number", "about": "These values are gathered from the members' own records, and the series may have further members that aren't given here. A pair of members is compared in the methods that have both. The methods disagree on it if two put it in opposite orders, each by more than any stated margin, and it's otherwise too close to tell if one is within that margin. Signs are counted likewise. A percentage is null where the mean size is within the margin. Agreement between methods doesn't show that they're right.", "quantities": [{"quantity": "the energy to take up the last ligand from its acid, in eV", "methods_and_checks": ["A model of a step in thermal atomic layer etching. Materials and reagents are varied systematically, so this pair needn't be a known or workable etch. Each value is the energy of its equation's right side less the left, so a large positive one is a very unfavourable step. What isn't in square brackets is a gas. Each gas is the one written molecule, though some would condense or form dimers, as those of Al and Ga do strongly. Plane-wave PAW DFT, with no zero-point terms. Learned potentials proposed the structures, r²SCAN+rVV10 converged them, and any other method is a single point on those. RPBE has no dispersion term, so can put a state that dispersion binds, as it does a large adsorbed molecule, far too high. This sort missed our check against whether acetylacetone etches oxide powders continuously, a little or not at all, which tests only an order. Over 9 cases, the energy of an atom's whole removal from one flat face in r²SCAN+rVV10 put 7 of 20 like pairs (35%) in the measured order, where the mark was 75% and chance gives 50%. So these energies alone don't tell which oxides an acid etches. No other acid was tested. Split afterwards, 4 of 6 pairs of one valence were right, but only 3 of the other 14. The likely reason is that these energies lack the entropy of the gas that is used up, and so favour a metal that takes more ligands. With two or more ligands on the atom, one search alone can miss a far lower form. "], "members": [{"member": "1", "note": "[surface] + Hacnac → [Cu with 1 acnac, 1 H]. acnac is 4-iminopent-2-en-2-olate. RPBE and rev-vdW-DF2 are less sure here. Its own record lists a doubt.", "r²SCAN+rVV10": -2.09, "HSE06-D3(BJ)": -2.06, "rev-vdW-DF2": -1.33, "RPBE": 0.05}, {"member": "2", "note": "[Cu with 1 acnac, 1 H] + Hacnac → [Cu with 2 acnac, 2 H]. In r²SCAN+rVV10 another spin of the surface lies within 0.3 eV, which the other methods didn't calculate and may prefer. With 2 acnac, the Cu atom has moved 3.7 Å from its site, and is already partly removed. acnac is 4-iminopent-2-en-2-olate. By a learned potential, the surface with 2 acnac on its Cu atom and 2 H on its O atoms is metastable by about 0.2 eV. HSE06-D3(BJ), RPBE and rev-vdW-DF2 are less sure here. Its own record lists a doubt.", "r²SCAN+rVV10": -1.27, "HSE06-D3(BJ)": -0.9, "rev-vdW-DF2": -1.1, "RPBE": 0.23}], "agreement": {"margin": 0.03, "all methods but RPBE": {"on_each_member's_sign": {"agree": 2, "disagree": 0}, "on_each_pair's_order": {"agree": 1, "disagree": 0}}, "all methods": {"on_each_member's_sign": {"agree": 0, "disagree": 2}, "on_each_pair's_order": {"agree": 1, "disagree": 0}}, "HSE06-D3(BJ) against r²SCAN+rVV10": {"on_each_member's_sign": {"agree": 2, "disagree": 0}, "on_each_pair's_order": {"agree": 1, "disagree": 0}, "mean_difference": 0.2, "mean_absolute_difference_as_percent_of_the_mean_size": 11.9, "mean_absolute_difference_in_changes_between_members_as_percent_of_their_mean_size": 41.5}, "rev-vdW-DF2 against r²SCAN+rVV10": {"on_each_member's_sign": {"agree": 2, "disagree": 0}, "on_each_pair's_order": {"agree": 1, "disagree": 0}, "mean_difference": 0.465, "mean_absolute_difference_as_percent_of_the_mean_size": 27.7, "mean_absolute_difference_in_changes_between_members_as_percent_of_their_mean_size": 72.0}, "RPBE against r²SCAN+rVV10": {"on_each_member's_sign": {"agree": 0, "disagree": 2}, "on_each_pair's_order": {"agree": 1, "disagree": 0}, "mean_difference": 1.82, "mean_absolute_difference_as_percent_of_the_mean_size": 108.3, "mean_absolute_difference_in_changes_between_members_as_percent_of_their_mean_size": 78.0}}}]}